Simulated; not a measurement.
{"formula": "Y3Cu2Al4", "space_group": "C2/m", "property": "plasma frequency and Fermi velocity", "method": {"name": "r²SCAN", "program": "The DFT code and BoltzTraP2 26.3.1", "known_error": "In our tests on 28 metals, its plasma frequencies missed the measured ones by 13% in the median and were mostly too high, most of all in the magnets Fe and FeSn, at 1.7 and 2.6 times the measured."}, "notes": ["BoltzTraP2 interpolated the bands from 845 irreducible k-points. The sums over the Fermi surface are at 300 K, without spin–orbit coupling. The plasma frequency is Drude's, unscreened. All electrons are taken to have one mean free path λ, which isn't calculated. Correlations that make electrons heavier are left out."], "structure": {"cell": {"a": 10.532, "b": 4.425, "c": 8.438, "beta": 112.21}, "sites": [["Y", "2a", 0, 0, 0], ["Y", "4i", 0.3252, 0, 0.3486], ["Cu", "4i", 0.4052, 0, 0.7339], ["Al", "4i", 0.0312, 0, 0.3624], ["Al", "4i", 0.2703, 0, 0.9257]], "relaxed_in": "r²SCAN", "starting_structure": "a calculated one from the Alexandria database"}, "values": {"plasma_frequency_eV": 3.21, "rms_fermi_velocity_1e5_m_per_s": 4.39, "resistivity_times_mean_free_path_1e-16_ohm_m2": 22.3, "lowest_plasma_frequency_eV": 2.71, "highest_plasma_frequency_eV": 3.82, "resistivity_times_mean_free_path_along_best_axis_1e-16_ohm_m2": 16.3, "resistivity_times_mean_free_path_along_worst_axis_1e-16_ohm_m2": 30.3}, "ground_state": {"method": "r²SCAN", "program": "dft", "energy_above_hull_meV_per_atom": 40, "magnetic_order": "none"}, "notes_on_the_results": {"notes": ["The plasma frequency is 3.82 eV at 8° from a, 3.01 at 8° from the normal to the ab plane and 2.71 along b, with a root mean square of 3.21. On their own k-mesh, these sums have 0.42 states per eV and atom at the Fermi level.", "The resistivity times λ is 16.3 × 10⁻¹⁶ Ω m² at 10° from a, 24.8 at 10° from the normal to the ab plane and 30.3 along b, with a harmonic mean of 22.3."]}, "run_times": {"this_property": ["r²SCAN single point with band energies, 5 runs (9 atoms, 240 k-points): from 8 s (bands at 134 k-points) to 24 s (bands at 845 k-points) on 16 vCPUs (AMD EPYC), summing to 71 s.", "BoltzTraP2, band interpolation and Boltzmann transport, 3 runs (9 atoms, 6 bands): from 3 s (134 irreducible k-points) to 8 s (845 irreducible k-points) on 4 vCPUs (AMD EPYC), summing to 14 s.", "Together these used 20 vCPU-minutes."]}}